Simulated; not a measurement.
{"formula": "CoRh2", "space_group": "P-3m1", "property": "orbital make-up of the electronic states", "method": {"name": "r²SCAN, with Löwdin's projections of the states", "program": "our DFT code", "known_error": "In our tests on 61 crystals, our DFT code and VASP agreed within 0.05 eV on a centre and 1 point on a share nine times in ten, but another choice of orbitals often changes a share by 10 to 60% of itself, and typically moves a centre by 0.1 eV, or by 0.3 for an early metal's d and 0.7 for a metal's p."}, "notes": ["Our DFT code projects the states on free atoms' orbitals, made orthogonal by Löwdin's method, and our own script averages over energy, so counts and shares are approximate.", "A shell's centre is the mean energy of the middle 80% of its filled states, over all its element's atoms, and its marks are the means around their 10% and 90% points. Its count includes its share of the bonds, so a formally empty shell has one too.", "Energies are from the Fermi level, and states are counted down to −12 eV. A shell may have gaps between its marks, so its centre is a mean and needn't be a level. Weight in a distant band can pull a mark far out, and the centre too.", "Densities of states are of both spins, and are converged to about 5%, except beside narrow peaks and in dips. Those at the Fermi level are averaged over about 0.1 eV, so beside a steep edge they take in its tail.", "The rest of the states lies in shells that aren't named, such as most elements' outer s, or in no orbital, as between the atoms. Most metals' empty p shells aren't projected on, so their neighbours' counts and shares take in part of that weight.", "The remaining notes are on the crystal's structure and ground state.", "r²SCAN puts the magnetic metals Cr, Fe and Co too low in energy beside many of their compounds, so one that has been made can seem unstable, most of all where that element is among its competing phases.", "r²SCAN can give a metal moments that are too large, or that the real one lacks, and can choose the wrong order."], "caution": "The crystal's structure or ground state is in some doubt; see the notes after the results.", "structure": {"cell": {"a": 2.652, "c": 12.775}, "sites": [["Co", "2d", "1/3", "2/3", 0.0759], ["Rh", "2c", 0, 0, 0.2388], ["Rh", "2d", "1/3", "2/3", 0.586]], "relaxed_in": "r²SCAN", "starting_structure": "a calculated one from the Alexandria database"}, "values": {"filled_shells": {"Co 3d": {"electrons_per_atom": 7.7, "centre_eV": -2.89, "lower_mark_eV": -4.9, "upper_mark_eV": -0.8}, "Rh 4d": {"electrons_per_atom": 8.2, "centre_eV": -3.14, "lower_mark_eV": -5.6, "upper_mark_eV": -0.7}}, "states_at_the_fermi_level_per_eV_per_atom": 1.06, "mean_states_per_eV_per_atom_in_ranges_from_the_fermi_level": {"−1.5 to 0 eV": 1.24, "−0.3 to 0 eV": 1.2, "0 to 0.3 eV": 1.17, "0 to 1.5 eV": 1.11}, "shares_at_the_fermi_level_percent": {"Rh 4d": 67, "Co 3d": 27, "the rest": 6}, "states_at_the_fermi_level_per_eV_per_atom_of_its_element": {"Co 3d": 0.85, "Rh 4d": 1.07}}, "ground_state": {"method": "r²SCAN", "program": "our DFT code", "energy_above_hull_meV_per_atom": 67, "magnetic_order": "antiferromagnetic", "kind_of_order_is_decided_in_this_method": false}, "notes_on_the_results": {"notes": ["Within 1.5 eV of the Fermi level the density of states, per eV and atom and averaged over about 0.1 eV, is highest (1.45) at −1.20 eV. Within 1.5 eV of the Fermi level it is lowest (0.37) at the upper end of that range.", "The remaining notes are on the crystal's structure and ground state.", "The magnetic order is undecided, since the lowest states are too close to rank with confidence."]}, "run_times": {"this_property": ["Our DFT code, r²SCAN single point with density of states, 2 runs (12 atoms, 2,352-point k-mesh for the density of states, spin-polarised): 59 s (675 k-points) and 89 s (1,587 k-points) on 16 vCPUs (Intel Xeon)."]}}